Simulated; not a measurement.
{"formula": "Au2SbAs", "space_group": "R-3m", "property": "plasma frequency and Fermi velocity", "method": {"name": "r²SCAN", "program": "The DFT code and BoltzTraP2 26.3.1", "known_error": "In our tests on 28 metals, its plasma frequencies missed the measured ones by 13% in the median and were mostly too high, most of all in the magnets Fe and FeSn, at 1.7 and 2.6 times the measured."}, "notes": ["BoltzTraP2 interpolated the bands from 693 irreducible k-points. The sums over the Fermi surface are at 300 K, without spin–orbit coupling. The plasma frequency is Drude's, unscreened. All electrons are taken to have one mean free path λ, which isn't calculated. Correlations that make electrons heavier are left out."], "values": {"plasma_frequency_eV": 7.73, "rms_fermi_velocity_1e5_m_per_s": 10.5, "resistivity_times_mean_free_path_1e-16_ohm_m2": 9.29, "lowest_plasma_frequency_eV": 7.05, "highest_plasma_frequency_eV": 8.04, "resistivity_times_mean_free_path_along_best_axis_1e-16_ohm_m2": 8.67, "resistivity_times_mean_free_path_along_worst_axis_1e-16_ohm_m2": 10.8}, "structure": {"cell": {"a": 3.946, "c": 18.901}, "sites": [["Au", "6c", 0, 0, 0.2434], ["Sb", "3a", 0, 0, 0], ["As", "3b", 0, 0, 0.5]], "relaxed_in": "r²SCAN", "starting_structure": "a calculated one from the Alexandria database"}, "ground_state": {"method": "r²SCAN", "program": "dft", "energy_above_hull_meV_per_atom": 113, "magnetic_order": "none"}, "notes_on_the_results": {"notes": ["The plasma frequency is 8.04 eV in the ab plane and 7.05 along c, with a root mean square of 7.73. On their own k-mesh, these sums have 0.44 states per eV and atom at the Fermi level.", "The resistivity times λ is 8.67 × 10⁻¹⁶ Ω m² in the ab plane and 10.8 along c, with a harmonic mean of 9.29.", "The remaining notes are on the crystal's structure and ground state.", "The crystal's relaxation began in space group C2/m with 4 atoms in the primitive cell, and ended within 0.03 Å of the higher symmetry of space group R-3m."]}, "run_times": {"this_property": ["r²SCAN single point with band energies, 2 runs (4 atoms, 500 k-points): 16 s (bands at 242 k-points) and 20 s (bands at 320 k-points) on 4 vCPUs (AMD EPYC).", "r²SCAN single point with band energies (4 atoms, 500 k-points, bands at 693 k-points): 10 s on 16 vCPUs (AMD EPYC).", "BoltzTraP2, band interpolation and Boltzmann transport, 2 runs (4 atoms, 5 bands): 12 s (242 irreducible k-points) and 13 s (693 irreducible k-points) on 4 vCPUs (AMD EPYC).", "Together these used 6.7 vCPU-minutes."]}}